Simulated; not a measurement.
{"formula": "BaGaTaO5", "space_group": "C2/c", "property": "dielectric response", "method": {"name": "r²SCAN perturbation theory, at 0 K", "program": "dft", "known_error": "In our tests against measurements, in r²SCAN, electronic permittivities under 5, in transition metals' compounds, were typically 10% off (4 crystals), and static ones from 20 to 40 were 16% off (20, mostly measured at room temperature)."}, "notes": ["The indices and the reflectance, at normal incidence, hold well below the gap and above the vibrations, and the polarisability is by Clausius and Mossotti's relation. A single permittivity is a mean over directions, and the single index and the reflectance follow from the mean electronic permittivity. The principal indices are listed lowest first, and the birefringence is their spread.", "Tensors have x along a and y in the plane of a and b, and a Born tensor is that of the atom at its site's listed position, with a row for each direction of the field. An element's sites are numbered in the structure's order.", "The listed frequencies are harmonic, at Γ and transverse, with each degenerate set given once. Stability away from Γ wasn't calculated.", "The values leave out spin–orbit coupling.", "The remaining notes are on the crystal's structure and ground state.", "In a wide-gap oxide of Ti, V, Nb, Ta, Mo or W, the gap in r²SCAN is typically 0 to 15% below the measured edge of absorption, by our tests."], "values": {"static_permittivity": 21.8, "electronic_permittivity": 4.01, "ionic_permittivity": 17.8, "refractive_index": 2.0, "principal_refractive_indices": [1.976, 1.997, 2.032], "birefringence": 0.056, "reflectance_below_the_gap": 0.111, "electronic_polarisability_Å3_per_formula_unit": 13.8, "static_permittivity_tensor": [[23.1, 0, -7.4], [0, 13.9, 0], [-7.4, 0, 28.5]], "electronic_permittivity_tensor": [[3.91, 0, 0.01], [0, 3.99, 0], [0.01, 0, 4.13]], "born_charges_e": [{"site": "Ba", "mean": 2.69, "tensor": [[2.73, 0, 0.33], [0, 2.92, 0], [0.36, 0, 2.41]]}, {"site": "Ga", "mean": 3.24, "tensor": [[3.09, 0, 0.56], [0, 3.62, 0], [-0.05, 0, 2.99]]}, {"site": "Ta", "mean": 7.06, "tensor": [[6.69, 0.3, -0.77], [0.58, 6.28, 0.05], [-0.15, 0.58, 8.21]]}, {"site": "O1", "mean": -3.03, "tensor": [[-1.91, 0, 1.86], [0, -1.81, 0], [1.75, 0, -5.37]]}, {"site": "O2", "mean": -2.44, "tensor": [[-1.9, 0.06, 0.04], [-0.02, -3.26, -0.74], [0.07, -0.83, -2.15]]}, {"site": "O3", "mean": -2.54, "tensor": [[-3.39, -0.81, -1.03], [-0.87, -2.24, -0.38], [-1.02, -0.42, -1.97]]}], "infrared_active_frequencies_cm-1": [56, 104, 119, 135, 156, 174, 206, 216, 230, 253, 269, 285, 287, 336, 344, 379, 398, 406, 442, 534, 558, 575, 606, 730], "permittivity_that_each_adds": [1.16, 2.85, 0.13, 1.37, 2.57, 0.15, 0.14, 0.0, 0.4, 2.03, 1.01, 1.14, 0.9, 0.6, 0.87, 0.0, 0.12, 0.52, 0.03, 0.82, 0.49, 0.45, 0.07, 0.01], "other_optical_frequencies_cm-1": [54, 89, 124, 136, 196, 199, 242, 252, 272, 324, 361, 370, 411, 424, 466, 498, 615, 628, 634, 800, 900], "highest_polar_longitudinal_frequency_cm-1": 775}, "structure": {"cell": {"a": 7.081, "b": 9.457, "c": 7.555, "beta": 113.88}, "sites": [["Ba", "4e", 0, 0.3316, 0.25], ["Ga", "4e", 0, 0.6895, 0.25], ["Ta", "4a", 0, 0, 0], ["O", "4e", 0, 0.0544, 0.25], ["O", "8f", 0.0888, 0.1967, 0.599], ["O", "8f", 0.2074, 0.4324, 0.9063]], "relaxed_in": "r²SCAN", "starting_structure": "a calculated one from the Alexandria database"}, "ground_state": {"method": "r²SCAN", "program": "dft", "energy_above_hull_meV_per_atom": 19, "magnetic_order": "none"}, "notes_on_the_results": {"notes": ["Of the 17.8 that the ions add to the mean permittivity, 2.85 comes from the vibration at 104 cm⁻¹ (kinetic energy 67% Ta, 14% Ga and 10% Ba), 2.57 from that at 156 cm⁻¹ (40% Ta, 40% O and 11% Ga) and 2.03 from that at 253 cm⁻¹ (78% O and 20% Ta). The lowest vibration that adds 0.1 or more is at 56 cm⁻¹ (60% Ba and 29% Ta), and adds 1.16. The polar vibrations' mean frequency, weighted by what each adds and taken over inverse squares, is 138 cm⁻¹.", "The lowest optical vibration's kinetic energy is 82% Ba, and the highest one's 99% O.", "The structure's symmetry forbids piezoelectricity."]}, "run_times": {"this_property": ["r²SCAN DFPT Γ-point phonons, permittivity and Born charges with their ground state (16 atoms, 45 k-points, further k-points of its own for the field's response): 48 s on 16 vCPUs (AMD EPYC)."]}}